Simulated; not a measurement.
{"formula": "IrAuZn2", "space_group": "I4/mmm", "property": "Mössbauer parameters", "of": {"nucleus": "193Ir"}, "method": {"name": "r²SCAN", "program": "dft", "known_error": "These runs use's own PAW data, which differ from the ground state's."}, "notes": ["Spin–orbit coupling is left out, which can move the gradients at and beside Ir and Au. In our tests it moved some heavy elements' by next to nothing, and Bi's in Bi₂Se₃ by over half."], "caution": "The crystal's structure or ground state is in some doubt; see the notes after the results.", "structure": {"cell": {"a": 4.055, "c": 7.016}, "sites": [["Ir", "2a", 0, 0, 0], ["Au", "2b", 0, 0, 0.5], ["Zn", "4d", 0, 0.5, 0.25]], "relaxed_in": "r²SCAN", "starting_structure": "a calculated one from the Alexandria database"}, "values": {"sites": {"Ir": {"isomer_shift_mm_per_s": -1.01, "quadrupole_splitting_mm_per_s": 2.37, "Vzz_1e21_V_per_m2": 15.4, "asymmetry": 0, "Vzz_axis": "along c"}}}, "ground_state": {"method": "r²SCAN", "program": "dft", "energy_above_hull_meV_per_atom": 33, "magnetic_order": "none"}, "notes_on_the_results": {"notes": ["The parameters are for atoms at rest. Velocities are for the γ ray of 73 keV. The splitting has the sign of eQVzz, for the ground level's tabulated quadrupole moment Q of +751 mb (Stone, IAEA, INDC(NDS)-0833, 2021).", "By Löwdin's projections in the DFT code, Ir's d orbitals hold 8.61 electrons, and dxy + dx²−y² − (dxz + dyz)/2 − dz² is −0.06, with z along the axis of Vzz. These counts move charge from anions to cations, so they compare only between sites with like neighbours, and to about 0.03 electron. A positive imbalance makes Vzz more positive, but uneven p orbitals, which aren't counted, often outweigh it.", "The isomer shift is against Ir metal, from the density at the nucleus by a straight line that is fitted to the measured shifts of 7 sites. So few sites make the known error itself unsure, and five of them are complex ions, which we calculated in salts of our own choice.", "The remaining notes are on the crystal's structure and ground state.", "Another structure of this formula, one from Alexandria in space group P4/mmm, lies 26 meV per atom below the crystal."]}, "run_times": {"this_property": ["r²SCAN single point with electric field gradients (4 atoms, 18,000 k-points): 39 s on 4 vCPUs (Intel Xeon).", "r²SCAN single point with electric field gradients on a coarser k-mesh as a check (4 atoms, 6,400 k-points): 17 s on 4 vCPUs (Intel Xeon).", "r²SCAN single point (4 atoms, 3,888 k-points): 44 s on 4 vCPUs (Intel Xeon).", "Together these used 6.7 vCPU-minutes."]}}